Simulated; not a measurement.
{"formula": "C2H8N2", "space_group": "P2_1/c", "property": "band gap", "method": {"name": "HSE06, without phonons or spin–orbit coupling, but for the values that name the coupling", "program": "dft", "known_error": "In our tests on crystals of molecules or rare-gas atoms, HSE06's gap was 2 to 4.6 eV narrower than our G₀W₀'s and 3.8 narrower than one measured band gap, though 0.3 above one edge of absorption."}, "notes": ["HSE06's band edges were sought on its k-mesh, at points where the ground state's bands lie at or near their edges, and where its own levels pointed to a narrower gap. So a place that symmetry doesn't fix is usually taken from those bands, and is only rough.", "Coordinates of k are in the reciprocal axes of the conventional cell."], "structure": {"cell": {"a": 4.904, "b": 6.934, "c": 5.337, "beta": 114.89}, "sites": [["C", "4e", 0.0528, 0.0722, 0.1191], ["H", "4e", 0.0225, 0.0077, 0.2935], ["H", "4e", 0.0934, 0.6993, 0.444], ["H", "4e", 0.3946, 0.1976, 0.0529], ["H", "4e", 0.4999, 0.0153, 0.2679], ["N", "4e", 0.3657, 0.1341, 0.2138]], "relaxed_in": "r²SCAN+rVV10", "starting_structure": "a measured one from the Crystallography Open Database"}, "values": {"band_gap_eV": 6.01, "gap_type": "indirect", "valence_top_at": "near k = (0.23, 0.03, −0.35)", "conduction_bottom_at": "zone-boundary point k = (0.5, 0, 0)", "least_direct_gap_eV": 6.27, "least_direct_gap_at": "zone-boundary point k = (0.5, 0, 0)", "band_gap_with_spin_orbit_eV": 6.01}, "ground_state": {"method": "r²SCAN+rVV10", "program": "dft", "energy_above_hull_meV_per_atom": 86, "band_gap_eV": 4.87, "magnetic_order": "none"}, "notes_on_the_results": {"notes": ["Spin–orbit coupling doesn't change the gap in r²SCAN on this structure, and so is taken not to change HSE06's.", "The remaining notes are on the crystal's structure and ground state.", "Its volume ends 9% smaller than in the measured structure from which it began. The calculation leaves out thermal and zero-point expansion."]}, "run_times": {"this_property": ["HSE06 single point with band energies (24 atoms, 45 k-points, bands at 8 k-points): 12 s on 16 vCPUs (Intel Xeon).", "r²SCAN single point (24 atoms, 60 k-points): 7 s on 4 vCPUs (Intel Xeon).", "r²SCAN single point (24 atoms, 240 k-points): 5 s on 16 vCPUs (Intel Xeon).", "r²SCAN single point with band energies (24 atoms, 60 k-points, bands at 146 k-points): 10 s on 16 vCPUs (Intel Xeon).", "r²SCAN single point with band energies, 2 runs (24 atoms, 60 k-points): 8 s (bands at 26 k-points) and 8 s (bands at 20 k-points) on 4 vCPUs (Intel Xeon).", "r²SCAN+SOC single point with band energies (24 atoms, 60 k-points, with a search for the band edges over many further k-points): 5 s on 16 vCPUs (AMD EPYC).", "Together these used 10 vCPU-minutes.", "Of these, the runs added for a study of the band edges with spin–orbit coupling (methods run: r²SCAN, r²SCAN+SOC) used 6.9 vCPU-minutes.", "A calculation may also rest on runs that weren't added for it."]}}